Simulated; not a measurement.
{"subject": "Segregation of H to the coincidence interface of Cu(111) with Ru(0001)", "series": ["Guests at the coincidence interface of Cu(111) with Ru(0001), in which the guest changes", "H at the interfaces of Cu (fcc), in which the other material or the faces that meet changes"], "method": "Plane-wave PAW r²SCAN, at a cutoff of 510 eV, with no spin–orbit coupling, zero-point energy or entropy. The periodic cell has 139 sites and one guest for every 0.72 nm² of the interface, 9.1 Å from its images. Its size is fixed, and its second interface, whose atoms are held, is 14.7 Å away across the Cu. The learned potential PET-MAD proposed forms at the interface from 68 starts. r²SCAN relaxed 10 of those forms, mostly the likeliest to be lowest. The perfect crystal, in a cell of 108 sites, was searched likewise. The starts had the guest both on sites and in holes, and an atom that it replaces goes to the perfect crystal. A guest beside a vacancy wasn't tried, and a large one may lie lower there. Nor was it tried on the sites of the Ru or inside that, where it may lie lower. Relaxations ran to 0.015 eV/Å, looser than the program's default, on 6 k-points with a Gaussian smearing of 0.25 eV. Each energy is a single point on 35 k-points, at a smearing of 0.15 eV, with a search for lower electronic states, extrapolated to no smearing. In those the program solves a few k-points and interpolates to the rest, which isn't its default, and the search's trials take a coarser mesh. The other cells' meshes are about as dense. The other methods are such single points on r²SCAN's lowest structures, scaled to their own volume of Cu: PBEsol (480 eV, lengths × 0.9964) and RPBE (480 eV, lengths × 1.0269). Neighbours are an element's atoms up to 1.25 times as far as its nearest. A segregation energy is a form's energy less that of the guest's lowest form in the perfect crystal, so a negative one means that the interface binds it. Whether the guest would dissolve or precipitate isn't tested.", "known_errors": "In our tests on 6 cases at interfaces, twice the area moved the lowest segregation energy by 0.04 eV on average (8% of the mean size, and at most 0.11 eV), and the change in the work of separation by 0.07 eV on average (8% of the mean size, and at most 0.18 eV). Harder searches on other potentials found a form over 0.05 eV lower, in the bulk or at the interface, in none of 20 random cases, and on the faces in 4 of 20. None of those tests had a compound wire or SiO2. ", "lab_check": "Too few measurements could be compared to pass or fail our segregation energies at interfaces. Against the only one, a loosely measured enthalpy at Al's interface with Al₂O₃, r²SCAN bound the guest too weakly, by 57% of the measured size.", "clean_interface": {"method": "r²SCAN", "surface_cells_of_wire_and_partner": [13, 12], "angle_between_their_shortest_lattice_vectors_deg": 16.1, "wire_strain_percent": 0, "partner_principal_strains_percent": [-2.7, -2.7], "wire_thickness_A": 14.7, "partner_thickness_A": 8.7, "wire_atoms_in_a_full_layer": 13, "wire_atoms_added_at_the_interface": 0, "wires_outer_layers": [{"atoms": 13, "spacing_from_the_partners_first_layer_A": 2.29}], "pairs_across_the_interface": {"Cu-Ru": {"shortest_A": 2.47, "within_3.34_A": {"pairs_per_nm2": 58.4, "mean_A": 2.85}}}, "work_of_separation_J_m2": 3.27, "work_of_parting_one_layer_within_the_wire_J_m2": 3.22, "found_by": "learned potentials' searches over translations and the number of the wire's atoms, with the lowest forms relaxed in r²SCAN. The orientation and termination were chosen, and the interface was kept sharp."}, "in_the_perfect_crystal": [{"form": "interstitial", "r²SCAN": {"nearest_site_of_the_clean_cell_A": 1.79, "guest_to_neighbours_A": {"Cu": [1.83, 1.83, 1.83, 1.83, 1.83, 1.83]}, "guest_Voronoi_volume_A3": 6.1, "largest_move_of_the_host_A": 0.04, "guest_Bader_charge_e": -0.28}}, {"form": "interstitial", "r²SCAN": {"nearest_site_of_the_clean_cell_A": 1.55, "guest_to_neighbours_A": {"Cu": [1.64, 1.64, 1.64, 1.64]}, "guest_Voronoi_volume_A3": 7.0, "largest_move_of_the_host_A": 0.09, "guest_Bader_charge_e": -0.3, "above_the_lowest_eV": 0.21}}], "at_the_interface": [{"form": "interstitial, on the plane", "such_places_per_nm2": 1.39, "r²SCAN": {"nearest_site_of_the_clean_cell_A": 1.87, "guest_to_neighbours_A": {"Ru": [1.9, 1.9, 1.9], "Cu": [1.99, 2.01, 2.02]}, "guest_Voronoi_volume_A3": 7.8, "largest_move_of_the_host_A": 0.07, "guest_Bader_charge_e": -0.25, "segregation_energy_eV": -0.34}}, {"form": "interstitial, on the plane", "such_places_per_nm2": 4.17, "r²SCAN": {"nearest_site_of_the_clean_cell_A": 1.67, "guest_to_neighbours_A": {"Cu": [1.85, 2.03, 2.3], "Ru": [1.86, 1.87, 1.88]}, "guest_Voronoi_volume_A3": 7.8, "largest_move_of_the_host_A": 0.22, "guest_Bader_charge_e": -0.24, "segregation_energy_eV": -0.29}}, {"form": "interstitial, on the plane", "such_places_per_nm2": 4.17, "r²SCAN": {"nearest_site_of_the_clean_cell_A": 1.77, "guest_to_neighbours_A": {"Cu": [1.84, 1.87], "Ru": [1.87, 1.88, 1.9]}, "guest_Voronoi_volume_A3": 7.5, "largest_move_of_the_host_A": 0.1, "guest_Bader_charge_e": -0.25, "segregation_energy_eV": -0.28}}, {"form": "interstitial, on the plane", "such_places_per_nm2": 1.39, "r²SCAN": {"nearest_site_of_the_clean_cell_A": 1.87, "guest_to_neighbours_A": {"Ru": [1.9, 1.9, 1.91], "Cu": [1.93, 1.94, 1.95]}, "guest_Voronoi_volume_A3": 7.1, "largest_move_of_the_host_A": 0.08, "guest_Bader_charge_e": -0.25, "segregation_energy_eV": -0.25}}, {"form": "interstitial, on the plane", "such_places_per_nm2": 4.17, "r²SCAN": {"nearest_site_of_the_clean_cell_A": 1.69, "guest_to_neighbours_A": {"Cu": [1.81, 1.94], "Ru": [1.84, 1.88, 1.89]}, "guest_Voronoi_volume_A3": 7.3, "largest_move_of_the_host_A": 0.12, "guest_Bader_charge_e": -0.24, "segregation_energy_eV": -0.21}}, {"form": "interstitial, 0.1 Å from the plane, towards the Ru", "such_places_per_nm2": 4.17, "r²SCAN": {"nearest_site_of_the_clean_cell_A": 1.45, "guest_to_neighbours_A": {"Cu": [1.74], "Ru": [1.84, 1.85, 1.87]}, "guest_Voronoi_volume_A3": 7.8, "largest_move_of_the_host_A": 0.35, "guest_Bader_charge_e": -0.26, "segregation_energy_eV": -0.21}}], "lowest_form": {"segregation_energy_eV": {"r²SCAN": -0.34, "PBEsol": -0.35, "RPBE": -0.4}, "agreement": "The methods agree on the sign. In r²SCAN, PBEsol and RPBE the interface binds the guest. They span 0.06 eV, or 15% of the largest."}, "cohesion": {"method": "The cell is parted between its two materials by 13 Å of vacuum, with a dipole correction, and relaxed. The change in the work of separation is the guest's energy on the faces less that in its lowest form at the interface (Rice and Wang's measure), so a positive one strengthens it and a negative one embrittles it. This is ideal brittle parting, with no plasticity, and it matters only as far as the guest gathers there. r²SCAN relaxed 4 of the potential's forms on the faces. The two materials stay joined at the cell's second interface.", "lab_check": "This sort missed its lab check, of the sign of a guest's effect on adhesion. With the guest in the lowest form that counted on either face, r²SCAN (in some cases r²SCAN+rVV10) had the right sign in 12 of 13 cases where it lowers a measured adhesion, and in 6 of 11 where it raises one (3 of 11 before we found values on oxides' faces unsound, and stopped counting them). With the guest kept on the wire's face those were 9 of 13 and 9 of 11. Most of the measurements are loose, and a bare face can be far more reactive than a real one.", "doubts": ["Some of these results are doubtful; see the notes after them."], "with_the_guest_on_the_face_of_the_wire": {"form": "added, 1.0 Å beyond the outermost plane of the face of Cu", "r²SCAN": {"guest_to_neighbours_A": {"Cu": [1.73, 1.73, 1.73]}, "largest_move_of_the_host_A": 0.06, "guest_Bader_charge_e": -0.31, "change_in_work_function_eV": -0.02, "segregation_energy_eV": -0.76}, "change_in_work_of_separation_eV_per_guest": {"r²SCAN": -0.42, "PBEsol": -0.32, "RPBE": -0.25}, "at_this_coverage": {"r²SCAN": {"J_m2": -0.09, "percent_of_the_clean_work": -2.9}}, "agreement": "The methods agree on the sign. In r²SCAN, PBEsol and RPBE it lowers the work of this parting, which isn't the easiest. They span 0.17 eV, or 40% of the largest."}, "with_the_guest_on_the_face_of_the_other_material": {"form": "added, 1.1 Å beyond the outermost plane of the face of Ru", "r²SCAN": {"guest_to_neighbours_A": {"Ru": [1.88, 1.89, 1.89]}, "largest_move_of_the_host_A": 0.03, "guest_Bader_charge_e": -0.28, "change_in_work_function_eV": -0.01, "segregation_energy_eV": -1.03}, "change_in_work_of_separation_eV_per_guest": {"r²SCAN": -0.69, "PBEsol": -0.65, "RPBE": -0.6}, "at_this_coverage": {"r²SCAN": {"J_m2": -0.15, "percent_of_the_clean_work": -4.7}}, "agreement": "The methods agree on the sign. In r²SCAN, PBEsol and RPBE it lowers the work of separation of the interface. They span 0.09 eV, or 13% of the largest."}, "notes_on_the_results": {"doubts": ["The clean Cu parts more easily within itself, so this isn't where the joint would break, and its own atoms may also gain by staying on the other face."]}}, "structure": {"about": "The lowest form at the interface, relaxed in r²SCAN, in Å, from the guest outwards. The interface is normal to z.", "cell": [[8.849, 2.189, 0.0], [-6.32, 6.568, 0.0], [0.0, 0.0, 23.36]], "atoms": "H 0.00 0.00 0.00; Ru 1.05 -1.15 1.09; Ru -1.53 -0.34 1.08; Ru 0.47 1.49 1.08; Cu -1.20 -0.83 -1.35; Cu 1.36 -0.61 -1.34; Cu -0.11 1.50 -1.35; Cu 0.14 -2.91 -1.22; Cu -2.58 1.36 -1.23; Cu 2.48 1.59 -1.22; Ru 2.97 0.70 1.08; Ru -0.88 -2.92 1.08; Ru -2.09 2.22 1.08; Cu 0.01 0.02 -3.38; Ru -0.43 -1.46 3.17; Ru 1.48 0.36 3.18; Ru -1.05 1.11 3.17; Cu -3.75 -0.78 -1.19; Cu -2.46 -2.95 -1.17; Cu 2.58 -2.86 -1.19; Cu -1.33 3.65 -1.17; Cu 1.21 3.68 -1.19; Cu 3.83 -0.64 -1.17; Cu 1.28 -2.16 -3.30; Cu -2.51 0.00 -3.31; Ru -4.01 0.39 1.07; Cu 1.27 2.21 -3.31; Ru 3.58 -1.85 1.09; Cu -1.23 -2.23 -3.32; Cu -1.31 2.21 -3.32; Cu 2.58 0.06 -3.32; Ru 2.11 -2.19 3.20; Ru -2.96 -0.72 3.20; Ru 0.84 2.93 3.20; Ru 0.20 -4.01 3.19; Ru -3.58 1.84 3.19; Ru 4.00 -0.37 3.22; Cu -5.04 1.47 -1.15; Cu 3.79 -2.15 -3.27; Cu -3.80 2.22 -3.26; Ru 1.04 -1.08 5.33; Ru -1.47 -0.36 5.33; Ru 0.41 1.46 5.33; Ru 5.45 0.01 1.09; Cu 0.01 -1.46 -5.38; Cu -1.26 0.75 -5.38; Cu 1.28 0.75 -5.38; Ru -4.66 2.91 1.07; Cu -5.02 0.02 -3.26; Cu 5.10 0.01 -3.27; Cu -2.51 -1.45 -5.35; Cu 2.53 -1.44 -5.35; Cu 0.00 2.93 -5.35; Ru -0.84 -2.91 5.35; Ru 2.94 0.74 5.35; Ru -2.11 2.19 5.35; Ru -5.48 0.00 3.20; Ru 4.63 -2.91 3.21; Cu 1.26 -3.64 -5.34; Cu -3.78 0.76 -5.34; Cu 2.55 2.92 -5.34; Cu -1.26 -3.66 -5.35; Cu -2.54 2.95 -5.35; Cu 3.83 0.75 -5.35; Ru -6.51 1.09 1.07; Ru 1.68 -3.64 5.35; Ru 2.31 3.29 5.35; Ru -4.00 0.37 5.35; Ru 3.57 -1.81 5.37; Ru -3.37 -2.18 5.37; Ru 6.14 -2.54 1.09; Ru 6.52 -1.09 3.21; Cu -6.31 2.18 -3.25; Cu 6.31 -2.20 -3.27; Cu 5.06 -1.45 -5.33; Cu -1.26 -0.71 -7.43; Cu 1.27 -0.72 -7.43; Cu 0.01 1.47 -7.43; Ru -0.40 -1.47 7.46; Ru 1.47 0.41 7.46; Ru -1.09 1.09 7.46; Cu -0.01 -2.92 -7.42; Cu -2.53 1.49 -7.42; Cu 2.55 1.47 -7.42; Ru 2.09 -2.14 7.46; Ru -2.92 -0.73 7.46; Ru 0.81 2.90 7.46; Cu -2.52 -2.91 -7.40; Cu 2.52 -2.90 -7.41; Cu -3.78 -0.71 -7.41; Cu 3.80 -0.71 -7.40; Cu -1.26 3.66 -7.40; Cu 1.27 3.65 -7.41; Ru 4.02 -0.31 7.45; Ru -3.61 1.85 7.48; Ru 6.10 -2.56 5.37; Cu -5.05 1.47 -7.41; Ru 4.58 -2.91 7.45; Ru -5.46 0.02 7.48; Cu 0.00 0.01 -9.49; Cu -1.28 -2.17 -9.47; Cu 2.53 0.00 -9.47; Cu 1.24 -2.19 -9.48; Cu -1.26 2.21 -9.47; Cu -2.53 0.04 -9.48; Cu 1.28 2.19 -9.48; Cu 1.24 -0.79 9.71; Cu -1.33 -0.67 9.71; Cu 0.06 1.49 9.71; Ru 6.55 -1.13 7.45; Ru -6.12 2.54 7.48; Cu -0.03 -2.84 9.73; Cu 2.48 1.42 9.73; Cu -2.47 1.46 9.73; Cu 3.78 -2.18 -9.45; Cu -3.80 2.21 -9.49; Cu 2.59 -3.02 9.76; Cu -3.94 -0.73 9.76; Cu 1.32 3.78 9.76; Cu 3.73 -0.84 9.85; Cu -2.62 -2.80 9.85; Cu -1.14 3.67 9.85; Cu 5.06 0.02 -9.45; Cu -5.05 0.02 -9.49; Cu -5.06 1.47 9.70; Cu 6.32 -2.18 -9.45; Cu -6.33 2.19 -9.49; Cu -0.03 -1.44 -11.56; Cu 1.27 0.71 -11.56; Cu -1.25 0.76 -11.56; Cu 2.49 -1.49 -11.51; Cu -2.55 -1.40 -11.51; Cu 0.05 2.92 -11.51; Cu -1.28 -3.62 -11.53; Cu 3.77 0.73 -11.53; Cu -2.51 2.93 -11.52; Cu 1.24 -3.64 -11.57; Cu 2.54 2.92 -11.57; Cu -3.79 0.77 -11.57; Cu 5.05 -1.45 -11.47"}, "run_times": ["relaxations with the learned potential PET-MAD, which propose the guest's sites, 3 runs (108 to 139 atoms): 102 to 429 s each on 16 vCPUs (AMD EPYC).", "r²SCAN relaxation, 4 runs (108 to 109 atoms): 88 to 108 s each on 8 vCPUs (AMD EPYC).", "r²SCAN single point, with a search for lower electronic states, in the DFT code, 10 runs (108 to 140 atoms): 36 to 117 s each on one H200.", "r²SCAN single point, with a search for lower electronic states, in the DFT code, 2 runs (109 atoms): 390 to 593 s each on 16 vCPUs (AMD EPYC, Intel Xeon).", "PBEsol stresses of the perfect crystal, for its lattice, in the DFT code (1 atoms): 4 s on 16 vCPUs (AMD EPYC).", "PBEsol single point, with a search for lower electronic states, in the DFT code, 7 runs (108 to 140 atoms): 22 to 43 s each on one H200.", "RPBE stresses of the perfect crystal, for its lattice, in the DFT code (1 atoms): 5 s on 16 vCPUs (AMD EPYC).", "RPBE single point, with a search for lower electronic states, in the DFT code, 6 runs (109 to 140 atoms): 28 to 46 s each on one H200.", "RPBE single point, with a search for lower electronic states, in the DFT code (108 atoms): 30 s on one H100.", "r²SCAN relaxation, 12 runs (139 to 140 atoms): 11 to 22 s each on one H200.", "r²SCAN relaxation, 7 runs (139 to 140 atoms): 215 to 339 s each on 16 vCPUs (AMD EPYC, Intel Xeon).", "r²SCAN single point, with a search for lower electronic states, in the DFT code, 2 runs (139 atoms): 73 to 113 s each on one H100."]}